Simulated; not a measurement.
{"formula": "Pb2YSbO6", "space_group": "C2/c", "property": "dielectric response", "method": {"name": "r²SCAN perturbation theory, at 0 K", "program": "dft", "known_error": "In our tests of r²SCAN on salts of Pb or Bi, without spin–orbit coupling, the static permittivity was typically 17% from the measured one and up to 68% (12 crystals), and no electronic permittivity under 10 was compared with a measurement."}, "notes": ["The indices and the reflectance, at normal incidence, hold well below the gap and above the vibrations, and the polarisability is by Clausius and Mossotti's relation. A single permittivity is a mean over directions, and the single index and the reflectance follow from the mean electronic permittivity. The principal indices are listed lowest first, and the birefringence is their spread.", "Tensors have x along a and y in the plane of a and b, and a Born tensor is that of the atom at its site's listed position, with a row for each direction of the field. An element's sites are numbered in the structure's order.", "The listed frequencies are harmonic, at Γ and transverse, with each degenerate set given once. Stability away from Γ wasn't calculated.", "The remaining notes are on the crystal's structure and ground state.", "The gap in r²SCAN is typically 20 to 30% too narrow, by our tests.", "With spin–orbit coupling a gap in r²SCAN is usually too narrow, so it needn't be nearer the real one than the gap without."], "caution": "Some of these results are doubtful; see the notes after them.", "values": {"static_permittivity": 42.8, "electronic_permittivity": 5.12, "ionic_permittivity": 37.7, "refractive_index": 2.26, "principal_refractive_indices": [2.255, 2.259, 2.275], "birefringence": 0.019, "reflectance_below_the_gap": 0.15, "electronic_polarisability_Å3_per_formula_unit": 20.0, "static_permittivity_tensor": [[48.6, 0, 3.9], [0, 38.1, 0], [3.9, 0, 41.8]], "electronic_permittivity_tensor": [[5.09, 0, 0], [0, 5.1, 0], [0, 0, 5.17]], "born_charges_e": [{"site": "Pb", "mean": 3.38, "tensor": [[3.3, 0.17, 0.08], [0.19, 3.36, -0.15], [0.02, -0.07, 3.49]]}, {"site": "Y", "mean": 4.24, "tensor": [[4.45, 0, 0.15], [0, 4.08, 0], [0.18, 0, 4.19]]}, {"site": "Sb", "mean": 4.94, "tensor": [[4.63, 0.47, -0.4], [0.6, 5.07, -0.16], [0.07, 0.26, 5.12]]}, {"site": "O1", "mean": -2.65, "tensor": [[-2.89, 0.05, 0.3], [-0.11, -2.47, 0.08], [0.23, 0.16, -2.61]]}, {"site": "O2", "mean": -2.63, "tensor": [[-2.22, -0.28, -0.04], [-0.24, -2.61, -0.19], [-0.14, -0.17, -3.07]]}, {"site": "O3", "mean": -2.69, "tensor": [[-2.73, -0.06, -0.21], [-0.16, -2.86, -0.37], [-0.24, -0.43, -2.47]]}], "infrared_active_frequencies_cm-1": [52, 58, 68, 75, 84, 96, 143, 153, 192, 204, 211, 218, 228, 243, 249, 256, 293, 299, 303, 309, 319, 328, 345, 424, 572, 592, 597, 601, 625, 712], "permittivity_that_each_adds": [3.3, 7.37, 0.04, 7.12, 3.22, 4.33, 0.48, 0.32, 0.35, 2.28, 2.16, 1.73, 0.84, 0.01, 0.04, 0.02, 0.11, 0.64, 0.16, 1.0, 0.8, 0.44, 0.04, 0.07, 0.23, 0.11, 0.25, 0.13, 0.08, 0.01], "other_optical_frequencies_cm-1": [49, 53, 67, 69, 77, 78, 112, 146, 178, 185, 189, 201, 201, 209, 232, 313, 317, 342, 344, 359, 436, 527, 534, 548, 550, 710, 732], "highest_polar_longitudinal_frequency_cm-1": 718}, "structure": {"cell": {"a": 10.228, "b": 5.858, "c": 10.189, "beta": 108.61}, "sites": [["Pb", "8f", 0.1325, 0.2134, 0.6274], ["Y", "4e", 0, 0.2531, 0.25], ["Sb", "4c", 0.25, 0.25, 0], ["O", "8f", 0.1006, 0.204, 0.085], ["O", "8f", 0.149, 0.0363, 0.85], ["O", "8f", 0.157, 0.4853, 0.3844]], "relaxed_in": "r²SCAN", "starting_structure": "a measured one from the Crystallography Open Database"}, "ground_state": {"method": "r²SCAN", "program": "dft", "energy_above_hull_meV_per_atom": 12, "magnetic_order": "none"}, "notes_on_the_results": {"notes": ["The k-mesh may be coarse for the vibrations. It wasn't refined further, since a small error in their forces would change the static permittivity by under 4%.", "Of the 37.7 that the ions add to the mean permittivity, 7.37 comes from the vibration at 58 cm⁻¹ (kinetic energy 77% Pb and 12% O), 7.12 from that at 75 cm⁻¹ (36% Pb, 33% O and 25% Sb) and 4.33 from that at 96 cm⁻¹ (54% Pb, 20% O and 19% Sb). The lowest vibration that adds 0.1 or more is at 52 cm⁻¹ (91% Pb), and adds 3.30. The polar vibrations' mean frequency, weighted by what each adds and taken over inverse squares, is 80 cm⁻¹.", "The lowest optical vibration's kinetic energy is 83% Pb and 11% O, and the highest one's 100% O.", "The structure's symmetry forbids piezoelectricity."]}, "run_times": {"this_property": ["r²SCAN DFPT Γ-point phonons, permittivity and Born charges with their ground state (20 atoms, 32 k-points, further k-points of its own for the field's response): 54 s on 16 vCPUs (AMD EPYC)."]}}